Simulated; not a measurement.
{"formula": "Ba2ZnP2", "space_group": "Cmc2_1", "property": "second-order optical susceptibility", "method": {"name": "r²SCAN perturbation theory to third order, for the electrons at low frequency with the ions held, on the structure from r²SCAN+rVV10", "program": "The DFT code, with our own scripts for the figures over directions", "known_error": "The error of these figures isn't known, since our tests against measurement counted no such run."}, "notes": ["The response has local fields but no excitons, and keeps r²SCAN's own gap, which is about 0.3 eV on its k-mesh, though a mesh can miss the band edges."], "caution": "Some of these results are doubtful; see the notes after them.", "structure": {"cell": {"a": 4.266, "b": 17.926, "c": 7.732}, "sites": [["Ba", "4a", 0, 0.0306, 0], ["Ba", "4a", 0, 0.2094, 0.3133], ["Zn", "4a", 0, 0.3827, 0.0971], ["P", "4a", 0, 0.1599, 0.7154], ["P", "4a", 0, 0.4253, 0.8046]], "relaxed_in": "r²SCAN+rVV10", "starting_structure": "a calculated one from the Open Quantum Materials Database"}, "values": {"powder_d_pm_per_V": null, "largest_d_with_pump_and_harmonic_polarised_alike_pm_per_V": null}, "ground_state": {"method": "r²SCAN+rVV10", "program": "dft", "energy_above_hull_meV_per_atom": 31, "magnetic_order": "none"}, "notes_on_the_results": {"notes": ["This run failed a check, so its figures are only in these notes, as calculated, and aren't given as values. In r²SCAN+rVV10 the gap is only 0.27 eV, under our limit of 0.3 eV, below which a response of third order may be far off.", "d = χ⁽²⁾/2 in pm/V, with x, y and z along a, b and c: d₃₃ = +57.9, d₃₂ = +47.6, d₃₁ = +26.0, and symmetry gives the rest.", "Kurtz and Perry's root mean square over orientations, as for a powder, is 50.2 pm/V. With the pump and its harmonic polarised alike, d reaches 71.3 pm/V, at θ = 42° from z and φ = 90° from x.", "The electrons' refractive index at low frequency is 3.080 for light polarised along a, 2.859 along b and 2.936 along c. Miller's ratio, the powder's d over the cube of the mean susceptibility of 7.76, is 0.107 pm/V. The run bounds its own numerical error at 0.25 pm/V in an entry of d.", "The remaining notes are on the crystal's structure and ground state.", "The crystal lies 31 meV per atom above another structure of this formula, one built by analogy with a form of Ba₂ZnAs₂, in space group Ibam.", "In r²SCAN+rVV10, a gap as narrow as this crystal's is often half the real one, or less."]}, "run_times": {"this_property": ["r²SCAN DFPT Raman tensors and χ⁽²⁾ with their ground state (10 atoms, 36 k-points, 864-point k-mesh for the density and further k-points of its own for the field's response): 15 min on 16 vCPUs (Intel Xeon)."]}}